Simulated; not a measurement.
{"series": "Loss of NHtBu from MCl2(NHtBu) as a radical, in the gas", "what_changes": "the central atom, M", "about": "These values are gathered from the members' own records, and the series may have further members that aren't given here. A pair of members is compared in the methods that have both. The methods disagree on it if two put it in opposite orders, each by more than any stated margin, and it's otherwise too close to tell if one is within that margin. Signs are counted likewise. A percentage is null where the mean size is within the margin. Agreement between methods doesn't show that they're right.", "quantities": [{"quantity": "the reaction's enthalpy at 298 K, in kJ/mol", "methods_and_checks": [{"for": ["ScCl2(NHtBu)", "YCl2(NHtBu)", "LaCl2(NHtBu)"], "about": "Single points, in Gaussian bases, on PBE0-D3(BJ) structures, with shared vibrational and spin–orbit terms. CCSD(T) is in a triple-zeta basis, with MP2's correction to quadruple zeta. A member may never have been made. The check that follows covers only the members that are marked as within it. On 30 measured transition metals' bond enthalpies (nearly all to F, Cl or methyl, and none of them to Zr or Hf), ωB97M-V is off by a mean of 18 kJ/mol (4.8%), and passes the marks that were set beforehand."}, {"for": ["BCl2(NHtBu)", "AlCl2(NHtBu)", "GaCl2(NHtBu)", "InCl2(NHtBu)", "PCl2(NHtBu)", "AsCl2(NHtBu)", "SbCl2(NHtBu)", "BiCl2(NHtBu)"], "about": "Single points, in Gaussian bases, on PBE0-D3(BJ) structures, with shared vibrational and spin–orbit terms. CCSD(T) is in a triple-zeta basis, with MP2's correction to quadruple zeta. A member may never have been made. The check that follows covers only the members that are marked as within it. On 36 measured main-group bond enthalpies (nearly all to H, halogens or alkyls, and none of them to Ga or In), ωB97M-V is off by a mean of 10 kJ/mol (3.1%), and passes the marks that were set beforehand."}], "members": [{"member": "ScCl2(NHtBu)", "ωB97M-V": 395.2, "PBE0-D3(BJ)": 391.1, "r²SCAN-D4": 389.5, "ωB97M(2)": 406.8, "CCSD(T)": 416.0}, {"member": "YCl2(NHtBu)", "ωB97M-V": 402.8, "PBE0-D3(BJ)": 386.7, "r²SCAN-D4": 381.1, "ωB97M(2)": 396.7, "CCSD(T)": 403.7}, {"member": "LaCl2(NHtBu)", "ωB97M-V": 402.8, "PBE0-D3(BJ)": 384.1, "r²SCAN-D4": 375.0, "ωB97M(2)": 396.7, "CCSD(T)": 395.0}, {"member": "BCl2(NHtBu)", "ωB97M-V": 549.5, "PBE0-D3(BJ)": 526.1, "r²SCAN-D4": 504.2, "ωB97M(2)": 549.0, "CCSD(T)": 539.5}, {"member": "AlCl2(NHtBu)", "ωB97M-V": 424.2, "PBE0-D3(BJ)": 397.4, "r²SCAN-D4": 390.4, "ωB97M(2)": 422.1, "CCSD(T)": 421.3}, {"member": "GaCl2(NHtBu)", "ωB97M-V": 335.9, "PBE0-D3(BJ)": 323.0, "r²SCAN-D4": 312.5, "ωB97M(2)": 347.2, "CCSD(T)": 349.3}, {"member": "InCl2(NHtBu)", "ωB97M-V": 267.7, "PBE0-D3(BJ)": 251.3, "r²SCAN-D4": 240.8, "ωB97M(2)": 275.2, "CCSD(T)": 272.3}, {"member": "PCl2(NHtBu)", "ωB97M-V": 327.1, "PBE0-D3(BJ)": 311.0, "r²SCAN-D4": 296.2, "ωB97M(2)": 330.8, "CCSD(T)": 321.3}, {"member": "AsCl2(NHtBu)", "ωB97M-V": 272.8, "PBE0-D3(BJ)": 266.5, "r²SCAN-D4": 254.9, "ωB97M(2)": 284.1, "CCSD(T)": 276.2}, {"member": "SbCl2(NHtBu)", "ωB97M-V": 262.5, "PBE0-D3(BJ)": 255.9, "r²SCAN-D4": 245.6, "ωB97M(2)": 273.7, "CCSD(T)": 267.9}, {"member": "BiCl2(NHtBu)", "ωB97M-V": 214.6, "PBE0-D3(BJ)": 211.7, "r²SCAN-D4": 203.6, "ωB97M(2)": 227.5, "CCSD(T)": 224.0}], "agreement": {"margin": 4.0, "all methods": {"on_each_member's_sign": {"agree": 11, "disagree": 0}, "on_each_pair's_order": {"agree": 49, "disagree": 3, "too_close_to_tell": 3}}, "PBE0-D3(BJ) against ωB97M-V": {"on_each_member's_sign": {"agree": 11, "disagree": 0}, "on_each_pair's_order": {"agree": 51, "disagree": 3, "too_close_to_tell": 1}, "mean_difference": -13.7, "mean_absolute_difference_as_percent_of_the_mean_size": 3.9, "mean_absolute_difference_in_changes_between_members_as_percent_of_their_mean_size": 8.4}, "r²SCAN-D4 against ωB97M-V": {"on_each_member's_sign": {"agree": 11, "disagree": 0}, "on_each_pair's_order": {"agree": 50, "disagree": 3, "too_close_to_tell": 2}, "mean_difference": -23.8, "mean_absolute_difference_as_percent_of_the_mean_size": 6.8, "mean_absolute_difference_in_changes_between_members_as_percent_of_their_mean_size": 11.7}, "ωB97M(2) against ωB97M-V": {"on_each_member's_sign": {"agree": 11, "disagree": 0}, "on_each_pair's_order": {"agree": 51, "disagree": 2, "too_close_to_tell": 2}, "mean_difference": 4.97, "mean_absolute_difference_as_percent_of_the_mean_size": 2.2, "mean_absolute_difference_in_changes_between_members_as_percent_of_their_mean_size": 7.8}, "CCSD(T) against ωB97M-V": {"on_each_member's_sign": {"agree": 11, "disagree": 0}, "on_each_pair's_order": {"agree": 51, "disagree": 2, "too_close_to_tell": 2}, "mean_difference": 2.85, "mean_absolute_difference_as_percent_of_the_mean_size": 2.2, "mean_absolute_difference_in_changes_between_members_as_percent_of_their_mean_size": 10.0}}}, {"quantity": "the length of the bond that breaks, in Å", "methods_and_checks": ["Relaxed in PBE0-D3(BJ), in the DFT code. On 33 measured gas-phase bond lengths, PBE0-D3(BJ) is off by a mean of 0.009 Å (0.5%), and passes the marks that were set beforehand."], "members": [{"member": "ScCl2(NHtBu)", "PBE0-D3(BJ)": 1.938}, {"member": "YCl2(NHtBu)", "PBE0-D3(BJ)": 2.097}, {"member": "LaCl2(NHtBu)", "PBE0-D3(BJ)": 2.206}, {"member": "BCl2(NHtBu)", "PBE0-D3(BJ)": 1.384}, {"member": "AlCl2(NHtBu)", "PBE0-D3(BJ)": 1.749}, {"member": "GaCl2(NHtBu)", "PBE0-D3(BJ)": 1.784}, {"member": "InCl2(NHtBu)", "PBE0-D3(BJ)": 2.002}, {"member": "PCl2(NHtBu)", "PBE0-D3(BJ)": 1.657}, {"member": "AsCl2(NHtBu)", "PBE0-D3(BJ)": 1.8}, {"member": "SbCl2(NHtBu)", "PBE0-D3(BJ)": 1.987}, {"member": "BiCl2(NHtBu)", "PBE0-D3(BJ)": 2.09}]}]}